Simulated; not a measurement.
{"formula": "Tb3Cu4Si4", "space_group": "Immm", "property": "Bader charges", "method": {"name": "r²SCAN, with Bader's analysis of the density", "program": "our DFT code", "known_error": "In our tests on ten compounds of lanthanides with 4f in the core, our DFT code's charge on the lanthanide was 0.03 to 0.08 e higher than VASP's, and no other element's differed by more."}, "notes": ["Sites are numbered by element in the order of the structure's list, and are given only where an element's atoms differ by 0.05 e or more.", "A Bader charge is not an oxidation state: in a salt it's usually smaller, and in an alloy it also counts how the atoms share the space.", "Our own script averages the atoms' charges, and gives any maximum of the density on a bond between two like atoms of a non-metal or metalloid to those atoms.", "Electrons between the atoms, as in an electride, count as an atom's unless the density has a maximum there.", "The remaining notes are on the crystal's structure and ground state.", "A real form can lie above another if it is made at high pressure or temperature. DFT can also misrank two forms, as r²SCAN puts rutile above anatase, and hcp Co above bcc.", "Tb is calculated as trivalent, with its 4f electrons held in the core, so their moment and levels are left out. Its PAW file is pslibrary's, regenerated with an added f projector that was set by agreement with VASP."], "caution": "The crystal's structure or ground state is in some doubt; see the notes after the results.", "structure": {"cell": {"a": 4.137, "b": 6.521, "c": 13.692}, "sites": [["Tb", "2a", 0, 0, 0], ["Tb", "4j", 0.5, 0, 0.3692], ["Cu", "8l", 0, 0.3105, 0.3317], ["Si", "4h", 0, 0.1841, 0.5], ["Si", "4i", 0, 0, 0.2158]], "relaxed_in": "r²SCAN", "starting_structure": "a measured one from the Crystallography Open Database"}, "values": {"mean_charges_e": {"Tb": 1.53, "Cu": -0.3, "Si": -0.84}, "charges_of_unlike_sites_e": {"Si1": -1.02, "Si2": -0.66}, "mean_basin_volumes_Å3": {"Tb": 16.2, "Cu": 14.3, "Si": 19.7}}, "ground_state": {"method": "r²SCAN", "program": "our DFT code", "energy_above_hull_meV_per_atom": 13, "magnetic_order_without_4f_moments": "none"}, "notes_on_the_results": {"notes": ["The remaining notes are on the crystal's structure and ground state.", "Another structure of this formula, one from Alexandria in space group Immm too but with its atoms arranged differently, lies 13 meV per atom below the crystal."]}, "run_times": {"this_property": ["Our DFT code, r²SCAN single point with Bader charges (11 atoms, 480 k-points): 44 s on 4 vCPUs (AMD EPYC)."]}}